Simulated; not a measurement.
{"formula": "Pd5SbTe", "space_group": "P4/mmm", "property": "electric field gradients and quadrupole couplings", "method": {"name": "r²SCAN", "program": "our DFT code", "known_error": "In our tests on 74 crystals, 83 quadrupole couplings of various elements lay typically 10% from the measured ones, and within 25% four times in five, though small ones can be far off."}, "notes": ["The gradients are for atoms at rest. Vzz is the tensor's principal value of largest size. A coupling is the size of eQVzz/h, for the isotope's tabulated quadrupole moment Q (Stone, IAEA, INDC(NDS)-0833, 2021). A site's number counts its element's sites in the structure's order.", "Spin–orbit coupling is left out, which can move the gradients at and beside Sb and Te. In our tests it moved some heavy elements' by next to nothing, and Bi's in Bi₂Se₃ by over half."], "caution": "Some of these results are doubtful; see the notes after them.", "structure": {"cell": {"a": 4.246, "c": 6.937}, "sites": [["Pd", "1a", 0, 0, 0], ["Pd", "4i", 0, 0.5, 0.2623], ["Sb", "1c", 0.5, 0.5, 0], ["Te", "1b", 0, 0, 0.5]], "relaxed_in": "r²SCAN", "starting_structure": "a calculated one from the Alexandria database"}, "values": {"sites": {"Pd1": {"Vzz_1e21_V_per_m2": -0.58, "asymmetry": 0.0, "isotope": "105Pd", "quadrupole_coupling_size_MHz": 9.33, "highest_NQR_line_MHz": 2.8}, "Pd2": {"Vzz_1e21_V_per_m2": 2.67, "asymmetry": 0.96, "isotope": "105Pd", "quadrupole_coupling_size_MHz": 42.6, "highest_NQR_line_MHz": 11.3}, "Sb": {"Vzz_1e21_V_per_m2": -4.05, "asymmetry": 0.0, "Vzz_axis": "along c", "isotope": "121Sb", "quadrupole_coupling_size_MHz": 53.2, "highest_NQR_line_MHz": 16.0}, "Te": {"Vzz_1e21_V_per_m2": 12.5, "asymmetry": 0.0}}}, "ground_state": {"method": "r²SCAN", "program": "our DFT code", "energy_above_hull_meV_per_atom": 66, "magnetic_order": "none"}, "notes_on_the_results": {"notes": ["By Löwdin's projections, Sb's p orbital along the axis of Vzz holds 1.13 electrons, and the two across it 1.10 each on average. These counts move charge from anions to cations, so they compare only between sites with like neighbours, and to about 0.03 electron. In our tests an imbalance of under 0.2 electron followed the gradient poorly.", "The gradient at Pd1 and Pd2 is what is left of large parts that cancel. In our repeats of gradients over 0.3 × 10²¹ V/m² that passed our other checks, our DFT code's and VASP's sizes differed by over a quarter at 3 of 36 sites of Pd and 12 of 55 of Pt.", "At Pd1, Pd2 and Te, a coarser mesh of k-points may change the gradient by up to a quarter, or by 0.04 × 10²¹ V/m² where it is small.", "Where the asymmetry is near 1, Vzz's sign and axis say little."]}, "run_times": {"this_property": ["Our DFT code, r²SCAN single point with electric field gradients (7 atoms, 3,150 k-points): 17 s on 16 vCPUs (AMD EPYC).", "Our DFT code, r²SCAN single point with electric field gradients (7 atoms, 1,452 k-points): 24 s on 4 vCPUs (AMD EPYC).", "Our DFT code, r²SCAN single point (7 atoms, 640 k-points): 18 s on 4 vCPUs (AMD EPYC).", "Together these used 7.3 vCPU-minutes."]}}